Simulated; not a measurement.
{"formula": "GaV4S8", "space_group": "F-43m", "property": "the elastic constants, and the bulk, shear and Young's moduli, in a hybrid", "method": {"name": "small strains in a hybrid, starting from the crystal as relaxed in B3LYP", "program": "dft", "run_in": "B3LYP", "as_run": ["The DFT code strained the relaxed crystal in B3LYP. Its stresses aren't corrected for its coarse k-mesh, since we make no such correction for a magnetic insulator."], "in_general": "The crystal is strained slightly along each independent direction, in the hybrid that relaxed it and its own magnetic order. Each cell's atoms are relaxed on a coarse k-mesh, and r²SCAN's change of stress on a fine one corrects for that, except in a magnetic or correlated insulator, or where a strain nearly closes r²SCAN's gap. The moduli are Hill's means at 0 K. The DFT code relaxes the crystal and each strained cell's atoms, and gives the stresses. Our own scripts combine them and fit the constants."}, "notes": ["The DFT code strained the relaxed crystal in B3LYP. Its stresses aren't corrected for its coarse k-mesh, since we make no such correction for a magnetic insulator."], "caution": "Some of these results are doubtful; see the notes after them.", "structure": {"cell": {"a": 10.046}, "sites": [["Ga", "4a", 0, 0, 0], ["V", "16e", 0.387, 0.387, 0.387], ["S", "16e", 0.1338, 0.1338, 0.1338], ["S", "16e", 0.6211, 0.6211, 0.6211]], "relaxed_in": "B3LYP", "starting_structure": "a measured one from the Crystallography Open Database"}, "values": {"bulk_modulus_in_GPa": null, "shear_modulus_in_GPa": null, "Young's_modulus_in_GPa": null}, "notes_on_the_results": {"notes": ["Stiffness: a strain of about 1% moves atoms by up to 0.19 Å, too far for the stresses to be taken as linear in it, so there are no reliable elastic constants. The crystal is very soft along that motion, or unstable. Atoms of the site V move furthest, one of them roughly along a, under the strain ε₁ = −0.8%, ε₂ = +0.8%, ε₃ = +1%.", "A linear fit to the stresses all the same gives, in GPa, C₁₁ = 50.6, C₁₂ = 45.3, C₄₄ = 38.7 (atoms relaxed under strains of about 1%, averaged over magnetic domains). By those the crystal would be mechanically unstable. These numbers may be far off, and don't count as results."]}, "run_times": {"this_calculation": ["B3LYP relaxation in a fixed cell for the elastic constants (26 atoms, 3×3×3 k-mesh, spin-polarised, 16 steps): 20 min on 16 vCPUs (AMD EPYC).", "B3LYP relaxation in a fixed cell for the elastic constants, 6 runs (26 atoms, 3×3×3 k-mesh, spin-polarised): from 9.6 min (13 steps) to 19 min (14 steps) on 32 vCPUs, summing to 82 min.", "Together these used 49 vCPU-hours."]}}